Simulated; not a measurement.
{"property": "adsorption energy beyond DFT", "adsorbate": "SiH4", "adsorbate_name": "silane", "adsorbate_formula": "H4Si", "surface": "bare cubic TaN(100), distorted", "series": ["Adsorption of the hydrides of Si, P, S and Cl on bare cubic TaN(100), distorted, changing the element", "Adsorption of the chlorosilanes on bare cubic TaN(100), distorted, changing the number of Cl", "Adsorption of the dimethylaminosilanes on bare cubic TaN(100), distorted, changing the number of amino groups", "Adsorption of SiHx on bare cubic TaN(100), distorted, changing the number of H", "Adsorption of the compounds SiX4 on bare cubic TaN(100), distorted, changing the ligands", "Adsorption of SiH4 on the bare (100) faces of cubic nitrides and carbides, changing the compound"], "definition": "The energy of the slab with one adsorbate, less those of the relaxed clean slab and the free adsorbate, so that a negative one means binding. It has no zero-point, thermal or spin–orbit term.", "slab": "The slab was cut from the bulk crystal, with 3 atomic layers. The lowest is held at the bulk's places. The best arrangements from annealing with the learned potential PET-MAD-S were at most 0.01 eV lower in DFT. Its cell has 48 Ta and 48 N, and one adsorbate on one side, which is 0.65 per nm².", "structures": "A value beyond DFT is from single points on r²SCAN+rVV10's lattice and structures, and not at its own minimum. The structure with the adsorbate is the lowest found in which it stays whole, from poses that learned potentials proposed. Its Si is bonded to 1 N of the surface; 2 of its H are each bonded to 1 Ta of the surface.", "methods": {"RPA": "Exact exchange and the RPA's correlation on PBEsol's orbitals, with PAW, cutoffs of 570 eV for the orbitals and 200 eV for the response, and the DFT code's own corrections for that cutoff and for the mesh. It takes the whole slab, without spin, in a cell 20 Å high, with a shifted 2×2 mesh, and the free adsorbate in a box. The slab has Fermi–Dirac smearing of 0.1 eV.", "the functionals": "Plane-wave PAW DFT, with a dipole correction and Gaussian smearing of 0.2 eV, extrapolated to none. r²SCAN+rVV10 relaxed the slabs at a cutoff of 570 eV with a Γ-centred 3×3 mesh. rev-vdW-DF2, vdW-DF2 and RPBE each relaxed the lowest structure and its references again, with no search of its own (so a looser form may be lower in it) and with the slab scaled to its own lattice, at 510 eV (570 for vdW-DF2). The free adsorbate is in a box, at Γ with 0.01 eV of smearing. The DFT code's cutoffs are the middle of a smooth edge, and its single points have its search for lower electronic states. The slab's runs have no spin."}, "known_errors": {"beyond DFT": "This sort of face and adsorbate is unchecked against measurements. In tests of convergence alone, a finer mesh or a higher response cutoff moved the RPA by 0.01 eV (1%) on average.", "the functionals": "Against 5 measured energies of small molecules on RuO₂, IrO₂ and TiN, r²SCAN+rVV10 failed our check. It missed them by 0.47 eV on average (41% of their mean), mostly binding too strongly. The other methods' errors in the energies were 31% in rev-vdW-DF2, 17% in vdW-DF2 and 36% in RPBE. None of those adsorbates had Si. Against the RPA on its own structures, on Cu, Ru, Mo and TiN, r²SCAN+rVV10 bound molecules more strongly by 0.42 eV on average (44%, in 38 cases), and atoms and radicals by 0.45 eV (12%, in 17). rev-vdW-DF2 did so by 21% and 13%. In 70 random cases, two searches that were at least as thorough as this one differed by over 0.05 eV in five (by up to 1.2 eV, or about 50%), and in a sixth only one of them found a minimum with the molecule whole. So a lower structure is missed in a few per cent or more. In 25 cases, 1.3 to 2 times the area moved the energy by 0.02 eV on average (1%), and 0.19 at most. On ten metallic faces two more held layers moved CO's and O's energies by 0.06 eV on average (2%), and by 0.13 at most. "}, "notes": ["Real cubic TaN has vacancies. This perfect, thin slab distorts, which lifts one top N in four and lowers the energy by about 0.17 eV for each top Ta. That pattern is this cell's, not a measured one, and an adsorbate can change it.", "The energies here count from a higher, metastable form.", "In r²SCAN+rVV10 the search also met a lower product of a reaction, so the whole adsorbate is at best metastable."], "doubts": ["Some of these results are doubtful; see the notes after them."], "adsorption_energy_eV": {"RPA": -0.83, "r²SCAN+rVV10": -1.23, "RPBE": -0.26}, "structure": {"about": "In Å, from the slab's nearest atom, with z along the outward normal.", "cell_ang": [[12.409, 0.0, 0.0], [0.0, 12.409, 0.0], [0.0, 0.0, 22.0]], "adsorbate": ["Si -0.10 -0.09 1.73", "H 0.76 0.76 2.61", "H -1.16 -1.13 2.11", "H 1.08 -1.30 1.79", "H -1.29 1.12 1.77"], "nearest_atoms_of_the_slab": ["N 0.00 0.00 0.00", "Ta -1.71 1.60 -0.08", "Ta 1.66 -1.68 -0.08", "Ta -1.77 -1.74 -0.10", "N -3.20 -0.04 0.16", "N -0.03 -3.14 0.03", "N 3.06 0.03 0.17", "N 0.00 3.12 0.04", "N -3.13 3.12 0.44", "Ta 1.73 1.73 -0.10", "N 3.16 -3.14 0.41", "N -3.16 -3.17 0.64", "Ta 1.63 -4.58 -0.13", "Ta -4.58 1.62 -0.13"]}, "notes_on_the_results": {"doubts": ["An atom of the slab more than 5 Å from the adsorbate moved by 0.6 Å, so the value may depend on the size of the cell."]}, "run_times": ["the RPA on PBEsol's orbitals, in the DFT code, 2 runs (96 to 101 atoms): 367 to 545 s each on one H200.", "the RPA on PBEsol's orbitals, for the free adsorbate, in the DFT code (5 atoms): 13 s on one H200."]}